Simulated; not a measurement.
{"formula": "Sc4PS3", "space_group": "Pm-3m", "property": "electric field gradients and quadrupole couplings", "method": {"name": "r²SCAN", "program": "dft", "known_error": "In our tests on 74 crystals, 83 quadrupole couplings of various elements lay typically 10% from the measured ones, and within 25% four times in five, though small ones can be far off."}, "notes": ["The gradients are for atoms at rest. Vzz is the tensor's principal value of largest size. A coupling is the size of eQVzz/h, for the isotope's tabulated quadrupole moment Q (Stone, IAEA, INDC(NDS)-0833, 2021). A site's number counts its element's sites in the structure's order."], "caution": "Some of these results are doubtful; see the notes after them.", "structure": {"cell": {"a": 5.234}, "sites": [["Sc", "1a", 0, 0, 0], ["Sc", "3c", 0, 0.5, 0.5], ["P", "1b", 0.5, 0.5, 0.5], ["S", "3d", 0.5, 0, 0]], "relaxed_in": "r²SCAN", "starting_structure": "a calculated one from the Alexandria database"}, "values": {"sites": {"Sc1": {"Vzz_1e21_V_per_m2": 0.0}, "Sc2": {"Vzz_1e21_V_per_m2": -2.73, "asymmetry": 0.0, "Vzz_axis": "along ⟨100⟩ (towards a neighbouring P)", "isotope": "45Sc", "quadrupole_coupling_size_MHz": 14.5, "highest_NQR_line_MHz": 3.11}, "P": {"Vzz_1e21_V_per_m2": 0.0}, "S": {"Vzz_1e21_V_per_m2": 0.44, "asymmetry": 0.0, "isotope": "33S", "quadrupole_coupling_size_MHz": 0.747, "highest_NQR_line_MHz": 0.373}}}, "ground_state": {"method": "r²SCAN", "program": "dft", "energy_above_hull_meV_per_atom": 5, "magnetic_order": "none"}, "notes_on_the_results": {"notes": ["At S, a coarser mesh of k-points may change the gradient by up to a quarter, or by 0.04 × 10²¹ V/m² where it is small."]}, "run_times": {"this_property": ["r²SCAN single point with electric field gradients, 2 runs (8 atoms): 9 s (1,372 k-points) and 14 s (2,916 k-points) on 4 vCPUs (AMD EPYC)."]}}